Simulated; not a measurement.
{"fragment": "SiClN(C(CH3)(NCH3))(CH3)", "formula": "SiC4H9N2Cl", "face": "NiSi₂(111)", "about": "Part of a network of reactions for the thermal atomic layer deposition of NiSi2 on itself. The slab was cut from the crystal at rev-vdW-DF2's lattice (a = 5.437 Å), and is 10.9 Å thick, with its lowest 50% of atoms held and Si outermost. In rev-vdW-DF2 it had the lowest surface energy of 18 endings of 9 low-index faces that aren't polar, each in its smallest cell, at chemical potentials midway between those of the film's equilibria with its two neighbouring solids. In rev-vdW-DF2's tests of this slab with Cl, CO and an adatom, a finer k-mesh than the energies' moved an energy of adsorption by up to 0.02 eV (2.5%), a wider cell (where the site was the same) by 0.009 eV (1.1%), and more held layers by 0.01 eV (1.2%), where the percentages are of those energies' mean size.", "method": "Plane-wave PAW DFT. rev-vdW-DF2 made the structures and vibrations, from starts that learned potentials proposed, and r²SCAN+rVV10, optB88-vdW and RPBE are single points on those structures. optB88-vdW is close kin to rev-vdW-DF2, so their agreement shows little, and RPBE has no dispersion, so it binds large fragments too weakly. A star marks what is adsorbed. Each fragment is alone in its cell on a clean face, where a film that grows is crowded and rough. Energies are electronic, with no zero-point energy unless they say so. The slab is Ni36Si72, with its lowest 54 atoms held, in a cell of 1.15 nm² by 30 Å, with a dipole correction. Its k-mesh is 2×2 shifted for structures and 3×3 shifted for energies, which are extrapolated from a Gaussian smearing of 0.2 eV. Each energy had a search for lower electronic states. rev-vdW-DF2's also tested for a magnet, and the other methods have spin only where it found one. Free molecules and solids were relaxed in rev-vdW-DF2 too, in cells and meshes of their own, and each method has one cutoff for them and the slab. Atoms count as bonded within 1.22 times the sum of their covalent radii plus 0.1 Å, and hollows of different stacking aren't told apart. Wavenumbers are with the slab held still, so by the reduced mass the stretch of a bond to one of its atoms is too low, by up to about half where that atom is much the lighter.", "search": "The learned potential PET-MAD relaxed 112 starts, which were made by docking it at random sites. It then tried 96 changes to the lowest. Another learned potential relaxed 144 more starts. DFT relaxed 2 of the proposed structures.", "known_errors": ["Against 9 binding energies of H, O and small molecules on Ru, Rh and Ir, derived from measurements, the mean absolute error was 0.33 eV (29% of the mean size) in rev-vdW-DF2, 0.49 (43%) in r²SCAN+rVV10, 0.33 (29%) in optB88-vdW and 0.29 (25%) in RPBE. In rev-vdW-DF2, all of them were too strong. RPBE's error is mostly that of NH₃ and two alkanes, which it binds too weakly or not at all. In rev-vdW-DF2, 7 differences between them of over 0.2 eV (0.61 on average) were 25% off, and 100% had the right sign. So rev-vdW-DF2 missed our pass mark (0.2 eV and 25%, with differences under 50% off and 85% right in sign). Trends between faces are barely tested. No measured case had a halogen, a precursor or a large ligand, or was on Mo or a compound.", "A random 75 early fragments were searched again, about three times as hard and from another seed. In rev-vdW-DF2 that found a state over 0.1 eV lower (3% of a mean formation energy) in 6 of them, by at most 0.8 eV. The larger ones among them had had about 50 to 65 starts on PET-MAD, where later ones have 112."], "first_starts_that_became_something_else_on_PET-MAD": {"[CH3][N]1[C]2([CH3])[N]([CH3])[Si]12[Cl]*": 8, "CH3CNCH3* + SiClNCH3*": 7, "Me-amd* + SiCl*": 2, "SiN(C(CH3)(NCH3))(CH3)* + Cl*": 2, "others": 2}, "formation_energy_eV": {"reaction": "4 CH4(g) + 2 NH3(g) + SiH4(g) + HCl(g) → SiClN(C(CH3)(NCH3))(CH3)* + 9 H2(g)", "rev-vdW-DF2": 2.01, "r²SCAN+rVV10": 2.42, "optB88-vdW": 1.89, "RPBE": 4.52, "range": "2.63 eV, 97% of their mean size (0.53 eV without RPBE)", "signs": "agree"}, "in_rev-vdW-DF2": {"bonded": "N to 1 Si; Si to 1 Ni and 1 Si", "bonds_to_the_slab_Å": {"N5–Si(s)": [1.9], "Si16–Ni(s)": [2.23], "Si16–Si(s)": [2.28]}, "own_bonds_Å": {"C1–N5": 1.47, "N5–C6": 1.34, "C6–C7": 1.5, "C6–N11": 1.34, "N11–C12": 1.47, "N11–Si16": 1.81, "Si16–Cl17": 2.1}, "bader_charge_e": -0.23, "bader_charges_e": {"C1": 0.31, "N5": -1.38, "C6": 1.03, "C7": 0.01, "N11": -1.42, "C12": 0.32, "Si16": 1.35, "Cl17": -0.75}, "work_function_eV": {"clean": 4.74, "with_it": 3.48}, "d_band_centre_of_the_bonded_atoms_when_clean_eV": -2.67, "largest_move_of_a_slab_atom_Å": 0.21, "poses_and_their_eV_above_it_on_the_structures_mesh": [["N to 1 Si; Si to 1 Ni and 1 Si", 0.0], ["N to 1 Si; Si to 2 Si", 0.17]], "structure_Å": "C1 0.00 0.00 2.56; H2 1.03 -0.03 2.19; H3 0.02 -0.05 3.65; H4 -0.45 0.96 2.24; N5 -0.71 -1.16 2.00; C6 -1.75 -1.63 2.70; C7 -2.49 -0.77 3.68; H8 -2.24 0.28 3.55; H9 -2.28 -1.07 4.72; H10 -3.57 -0.89 3.51; N11 -2.18 -2.89 2.48; C12 -3.35 -3.41 3.20; H13 -4.27 -2.91 2.86; H14 -3.24 -3.28 4.29; H15 -3.44 -4.48 2.98; Si16 -1.20 -4.08 1.53; Cl17 -0.33 -5.19 3.08; Si(s) -0.51 -1.52 0.16; Ni(s) -0.48 -3.73 -0.55; Si(s) -2.58 -5.05 0.00"}, "run_times": ["a search for a fragment's poses with the learned potential PET-MAD (125 atoms): 1,266 s on 16 vCPUs (AMD EPYC).", "relaxations with a learned potential, and not DFT (125 atoms): 33 s on one shared H100.", "rev-vdW-DF2 relaxation of a slab, 3 runs (108 to 125 atoms): 33 to 468 s each on 16 vCPUs (AMD EPYC).", "rev-vdW-DF2 single point on a slab, with a search for lower electronic states, 3 runs (108 to 125 atoms): 26 to 556 s each on 16 vCPUs (AMD EPYC, Intel Xeon).", "r²SCAN+rVV10 single point on a slab, with a search for lower electronic states, 2 runs (108 to 125 atoms): 154 to 472 s each on 16 vCPUs (AMD EPYC, Intel Xeon).", "optB88-vdW single point on a slab, with a search for lower electronic states, 2 runs (108 to 125 atoms): 47 to 95 s each on 16 vCPUs (AMD EPYC, Intel Xeon).", "RPBE single point on a slab, with a search for lower electronic states, 2 runs (108 to 125 atoms): 34 to 164 s each on 16 vCPUs (AMD EPYC, Intel Xeon).", "rev-vdW-DF2 force constants of an adsorbate by finite differences in the DFT code, 3 runs (125 atoms): 570 to 2,518 s each on 16 vCPUs (AMD EPYC, Intel Xeon)."]}